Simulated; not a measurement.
{"formula": "Si", "space_group": "Ia-3", "property": "phonon spectrum", "method": {"name": "harmonic phonons by finite displacements in r²SCAN", "program": "The DFT code for the forces and phonopy 4.13 for the interpolation, with our own scripts for the force constants and sums", "known_error": "In our tests on crystals that r²SCAN makes metals without moments, the entropy at 298 K was typically 2% from the measured one and at worst 13% too low (13 crystals), the highest optical frequency at Γ, without any longitudinal shift, typically 4% and at worst 14% (14), and the zone's boundary wasn't tested."}, "notes": ["The force constants are from frozen waves at 5 distinct wavevectors, on a superlattice that is at least 13 Å across.", "The electrons are smeared by 0.15 eV, which weakens any anomaly that comes from the Fermi surface.", "The zone's boundary is listed only where a wave doubles the cell.", "The sums over the modes are given whether or not the crystal survives to each temperature, and leave out anharmonicity, thermal expansion and the electrons' part.", "The k-points can move a metal's low modes far: in our tests a denser mesh raised one by half in one metal, and made a large imaginary one real in another.", "An instability that the Fermi surface causes between the calculated wavevectors could be missed, as could a weak one to a uniform strain.", "The Debye temperature is that of a Debye spectrum with the same mean frequency, and can lie far from the usual one, which rests on the sound waves.", "The dispersion's lines are in the reciprocal axes of the conventional cell, and run from Γ up to the wave that doubles the primitive cell. A point with * is interpolated, which is least sure for the lowest branches, and can make a real mode imaginary."], "caution": "The crystal's structure or ground state is in some doubt; see the notes after the results.", "values": {"has_imaginary_modes": false, "highest_frequency_cm-1": 474, "optical_frequencies_at_gamma_cm-1": [173, 173, 173, 181, 181, 181, 185, 387, 387, 387, 398, 398, 398, 420, 440, 440, 440, 447, 447, 454, 454], "frequencies_at_zone_boundary_cm-1": {"H": [93, 151, 151, 158, 158, 158, 201, 201, 287, 287, 287, 312, 312, 312, 436, 450, 450, 450, 459, 459, 459, 474, 474, 474], "N": [114, 114, 134, 134, 155, 155, 175, 175, 254, 254, 307, 307, 389, 389, 431, 431, 436, 436, 450, 450, 459, 459, 467, 467]}, "dispersion_cm-1": {"(ζ, 0, 0)": {"ζ = 0": [0, 0, 0, 173, 173, 173, 181, 181, 181, 185, 387, 387, 387, 398, 398, 398, 420, 440, 440, 440, 447, 447, 454, 454], "ζ = 1/4*": [59, 64, 102, 146, 149, 164, 181, 188, 197, 204, 351, 382, 386, 387, 409, 425, 426, 439, 440, 443, 450, 452, 454, 462], "ζ = 1/2": [99, 116, 131, 137, 149, 162, 191, 200, 203, 228, 316, 359, 362, 377, 429, 439, 442, 442, 450, 450, 455, 456, 462, 472], "ζ = 3/4*": [102, 143, 147, 148, 161, 168, 169, 201, 257, 258, 309, 318, 334, 346, 436, 446, 447, 447, 456, 458, 459, 467, 471, 474], "ζ = 1": [93, 151, 151, 158, 158, 158, 201, 201, 287, 287, 287, 312, 312, 312, 436, 450, 450, 450, 459, 459, 459, 474, 474, 474]}, "(ζ, ζ, 0)": {"ζ = 0": [0, 0, 0, 173, 173, 173, 181, 181, 181, 185, 387, 387, 387, 398, 398, 398, 420, 440, 440, 440, 447, 447, 454, 454], "ζ = 1/8*": [45, 45, 73, 153, 160, 169, 179, 181, 191, 202, 371, 371, 389, 396, 409, 410, 423, 439, 441, 441, 449, 449, 455, 457], "ζ = 1/4*": [81, 85, 131, 136, 149, 159, 176, 177, 202, 226, 347, 348, 392, 392, 421, 423, 430, 438, 443, 446, 453, 455, 458, 464], "ζ = 3/8*": [102, 114, 127, 140, 149, 162, 172, 180, 224, 248, 322, 323, 389, 391, 429, 430, 434, 437, 447, 450, 457, 460, 462, 468], "ζ = 1/2": [114, 114, 134, 134, 155, 155, 175, 175, 254, 254, 307, 307, 389, 389, 431, 431, 436, 436, 450, 450, 459, 459, 467, 467]}, "(ζ, ζ, ζ)": {"ζ = 0": [0, 0, 0, 173, 173, 173, 181, 181, 181, 185, 387, 387, 387, 398, 398, 398, 420, 440, 440, 440, 447, 447, 454, 454], "ζ = 1/4*": [98, 98, 121, 145, 145, 161, 183, 187, 187, 242, 336, 336, 383, 412, 421, 421, 433, 440, 440, 449, 455, 455, 463, 463], "ζ = 1/2": [134, 134, 134, 134, 159, 159, 159, 159, 277, 277, 277, 277, 414, 414, 414, 414, 445, 445, 445, 445, 463, 463, 463, 463], "ζ = 3/4*": [114, 129, 129, 150, 163, 163, 173, 173, 266, 266, 281, 311, 371, 371, 433, 435, 447, 447, 447, 459, 459, 461, 470, 470], "ζ = 1": [93, 151, 151, 158, 158, 158, 201, 201, 287, 287, 287, 312, 312, 312, 436, 450, 450, 450, 459, 459, 459, 474, 474, 474]}}, "density_of_states": {"bin_width_cm-1": 25, "percent_of_modes": [0, 0, 0, 1, 6, 10, 9, 7, 2, 3, 3, 1, 5, 2, 2, 5, 3, 19, 20]}, "mean_frequency_cm-1": 314, "debye_temperature_of_the_mean_frequency_K": 602, "widest_gap_cm-1": 0, "zero_point_energy_meV_per_atom": 58.3, "vibrational_free_energy_meV_per_atom": {"50 K": 58, "100 K": 57, "200 K": 48, "298 K": 31, "600 K": -59, "1000 K": -234}, "vibrational_entropy_J_per_K_mol_atoms": {"50 K": 0.9, "100 K": 4.4, "200 K": 12.8, "298 K": 20.2, "600 K": 35.7, "1000 K": 48.1}, "isochoric_heat_capacity_J_per_K_mol_atoms": {"50 K": 2.6, "100 K": 8.1, "200 K": 16.4, "298 K": 20.3, "600 K": 23.6, "1000 K": 24.4}, "isochoric_specific_heat_at_298_K_J_per_g_K": 0.721, "mean_on_site_force_constant_N_per_m": {"Si": 193}, "rms_displacement_along_one_axis_at_298_K_Å": {"Si": 0.081}, "rms_displacement_along_one_axis_at_0_K_Å": {"Si": 0.05}}, "measured": ["Measured: Debye temperature 517 K (polycrystal, calorimetric, low-temperature heat capacity).", "Measured on Si (Fd-3m): heat capacity 19.9 J/(mol K) (300 K, crystalline).", "Measured on Si (cubic, Fd-3m): heat capacity 20 J/(K·mol of atoms) (single crystal).", "Measured on Si (Fd-3m): heat capacity 20 J/(mol K) (300 K).", "Measured on Si (diamond cubic, Fd-3m): highest zone-centre phonon 520 cm⁻¹ (single crystal, micro-Raman).", "Measured on Si (diamond, Fd-3m): highest zone-centre phonon 521 cm⁻¹ (Raman scattering).", "Measured on Si (Fd-3m): highest zone-centre phonon 520 cm⁻¹ (Raman scattering).", "Measured on Si (cubic, Fd-3m): standard entropy 4.5 cal/(mol K).", "Measured on Si (Fd-3m): standard entropy 18.8 J/(mol K) (298.15 K, evaluated compilation).", "Measured on Si (diamond, Fd-3m): standard entropy 19 J/(mol K) (298 K)."], "structure": {"cell": {"a": 6.647}, "sites": [["Si", "16c", 0.1007, 0.1007, 0.1007]], "relaxed_in": "r²SCAN", "starting_structure": "a calculated one from the Materials Project"}, "ground_state": {"method": "r²SCAN", "program": "dft", "energy_above_hull_meV_per_atom": 186, "magnetic_order": "none"}, "notes_on_the_results": {"notes": ["The spectrum has no gap wider than 6 cm⁻¹.", "The remaining notes are on the crystal's structure and ground state.", "Another structure of this formula, a measured one (COD 4104917) in space group Fd-3m, lies 186 meV per atom below the crystal.", "The ground state's bands, in r²SCAN, touch or overlap only slightly, and that functional can close a real gap."]}, "run_times": {"this_property": ["r²SCAN single point (8 atoms, 864 k-points): 8 s on 4 vCPUs (AMD EPYC).", "r²SCAN single point, 13 runs: from 15 s (8 atoms, 864 k-points) to 62 s (32 atoms, 216 k-points) on 16 vCPUs (AMD EPYC), summing to 6.8 min.", "phonopy, phonon spectrum and thermal properties from given force constants (8 atoms): 1 s on 4 vCPUs (AMD EPYC).", "phonopy, phonon density of states from given force constants (8 atoms): 1 s on 4 vCPUs (AMD EPYC).", "phonopy, phonon dispersion from given force constants (8 atoms): 1 s on 4 vCPUs (AMD EPYC).", "Together these used 1.8 vCPU-hours."]}}